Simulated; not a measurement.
{"formula": "InN", "space_group": "P6_3mc", "property": "point defect", "of": {"defect": "O on N's site"}, "method": {"name": "r²SCAN supercell at one k-point, searched from several starting structures in PBEsol, relaxed in VASP, given its energies by single points in our DFT code, corrected for its size, and set against HSE06's band edges, with VASP's changes of energy in a larger supercell of 140 atoms", "program": "VASP 6.6.1 for the supercells' structures, with our DFT code for their energies, our DFT code for the band edges and the permittivity, and pydefect 0.10.1 for the correction", "known_error": "Twenty donors' levels were 0.15 eV from measured ones on average, but the seven deeper than 0.1 eV were 0.4 off and the worst 1.4; formation energies were 0.5 eV off for Schottky and Frenkel pairs, nearly all in halides, and a like calculation of neutral oxygen vacancies was 0.8 eV off; those tests had no larger supercell and no host whose gap r²SCAN closes. All those tests but the oxygen vacancies' had VASP's energies for the supercells, and not our DFT code's. The cells weren't relaxed again in our DFT code, which would usually change the energies only slightly."}, "notes": ["Charges from +1 to −1 were calculated, in a supercell of 72 atoms whose images lie 10.6 Å apart. There, at one mean-value k-point, away from Γ, VASP relaxed nine defect structures with PBEsol, and then, with r²SCAN, the best at each charge that the defect held. A relaxation stops, often at its first step in the second functional, once it is predicted to gain under 4 meV more in the first or 8 meV in the second, and that gain is counted. One that runs out of steps may have up to 50 meV left. The size correction (after Kumagai and Oba) uses a static permittivity of 13.3 to 15.8 by axis, from our DFT code's perturbation theory with r²SCAN. That functional gives this crystal a direct gap of only 0.07 eV, so the permittivity is a rough one, from a coarse k-mesh that avoids the points of high symmetry."], "caution": "Some of these results are doubtful; see the notes after them.", "values": {"host_band_gap_eV": 0.67, "stable_charges": [1, 0], "further_charges_may_be_stable": true, "transition_levels": [{"charges": "+1/0", "above_valence_band_eV": 0.67, "below_conduction_band_eV": 0.0, "kind": "shallow donor"}], "formation_energy_with_fermi_level_at_valence_band_top_eV": {"+1": -1.32, "0": -0.66}, "formation_energy_with_fermi_level_in_mid_gap_eV": -0.99, "growth_for_these_energies": {"chemical_potentials_from_elements_at_0_K_eV": {"O": -3.09, "N": -0.2}, "in_equilibrium_with": ["elemental In", "solid InO from Alexandria"]}}, "structure": {"cell": {"a": 3.548, "c": 5.722}, "sites": [["In", "2b", "1/3", "2/3", 0], ["N", "2b", "1/3", "2/3", 0.3794]], "relaxed_in": "r²SCAN", "starting_structure": "a measured one from the Crystallography Open Database"}, "ground_state": {"method": "r²SCAN", "program": "our DFT code", "energy_above_hull_meV_per_atom": 0, "magnetic_order": "none"}, "notes_on_the_results": {"notes": ["Its formation energy is below zero at every Fermi level, so either the crystal takes up this defect in bulk, or a competing phase that would limit it isn't listed.", "Aligned by the mean electrostatic potential, HSE06's valence-band top lies 0.47 eV below r²SCAN's, and its conduction-band bottom 0.12 eV above r²SCAN's, whose gap is 0.08 eV with the supercell's settings. Unless it is said below, a deep level stays put while those edges move, so its depth changes by that edge's shift.", "The formation energies and levels are from single points in our DFT code with r²SCAN, at the same k-point, on the structures that VASP relaxed: the perfect cell's and the defect's at a charge of +1. The elements' energies are our DFT code's too, as the chemical potentials are. The structures, the spins, the orbitals that decide which states count, the band masses and the changes in the larger supercell are VASP's. So are r²SCAN's own gap and band edges above.", "With r²SCAN, VASP also relaxed the states that are stable or nearly so in a larger supercell, of 140 atoms whose images lie 13.6 Å apart, and corrected them likewise. That changed their energies by 0.00 eV at +1. The results include those changes, while the structures and any other state's energy are the first cell's. Counting from the valence-band top, the first cell alone gave (+1/0) shallow, under 0.01 eV from the conduction-band bottom by a hydrogen-like model.", "The level (+1/0) is shallow: no deeper state of its electron was found by a search that began in PBEsol, and a hydrogen-like model with a calculated band mass of 0.062 free-electron masses binds it by under 0.01 eV.", "At a charge of +1, it has 4 In at 2.24 Å, where N had 4 In at 2.16 Å.", "By these energies the crystal can't form from N₂ at 1000 K and 1 bar (−1.03 eV for N), so the growth that needs the least of that gas is taken, whether or not it is the best.", "At a charge of −1 each of the search's usual starting structures that settled in PBEsol left the extra electrons in its conduction band, which lies too low, or just below it, in an orbital that reaches far from the defect. In the perfect supercell, the best of nine other k-points puts the lowest empty level 1.12 eV higher than the usual one does. So four distorted starting structures were relaxed again at that k-point, whose total energies can't be set against the usual one's. None gave a settled structure with those electrons localised below the usual k-point's conduction band. A DX centre isn't ruled out.", "With so narrow a gap in r²SCAN the bands are far from parabolic, so the band mass is rough, and so is a shallow level's depth. Only the nearest neighbours are listed, so longer bonds may be left out.", "The remaining notes are on the crystal's structure and ground state.", "In r²SCAN, a gap as narrow as this crystal's is often half the real one, or less."]}, "run_times": {"this_property": ["Our DFT code, r²SCAN single point, 4 runs: from 3 s (4 atoms, 196 k-points) to 41 s (72 atoms, 1 k-point) on 4 vCPUs, summing to 88 s.", "Our DFT code, HSE06 single point with band energies, 2 runs (4 atoms, 320 k-points): 15 s (bands at 1 k-point) and 22 s (bands at 3 k-points) on 16 vCPUs (AMD EPYC).", "Our DFT code, r²SCAN single point with band energies (4 atoms, 320 k-points, bands at 4 k-points): 4 s on 4 vCPUs (AMD EPYC).", "Our DFT code, r²SCAN DFPT permittivity and Born charges with their ground state (4 atoms, 144 k-points): 38 s on 4 vCPUs (AMD EPYC).", "Our DFT code, r²SCAN DFPT Γ-point phonons with their ground state (4 atoms, 144 k-points): 2.7 min on 4 vCPUs (AMD EPYC).", "pydefect, finite-size charge corrections, 9 runs: 2 s each on 4 vCPUs, summing to 18 s.", "Its runs, timed or not, include those on the perfect crystal, and any on an element, but not those behind its hull of competing phases."]}}